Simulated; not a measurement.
{"formula": "Sn3GeSe4", "space_group": "Pm", "property": "point defect", "of": {"defect": "O on Se's site", "site": ["Se", "1a", 0.3972, 0, 0.2528]}, "method": {"name": "HSE06 supercell at one k-point, with the atoms held where r²SCAN+rVV10 left them after a search in PBEsol, and corrected for its size", "program": "VASP 6.6.1, with our DFT code for the band gap and the permittivities, and pydefect 0.10.1 for the correction"}, "notes": ["Charges from +2 to −2 were calculated, in a supercell of 48 atoms whose images lie 10.0 Å apart. There, at one mean-value k-point, away from Γ, VASP relaxed 23 defect structures with PBEsol, and then, with r²SCAN+rVV10, the best at each charge that the defect held. A relaxation stops, often at its first step in the second functional, once it is predicted to gain under 4 meV more in the first or 8 meV in the second, and that gain is counted. One that runs out of steps may have up to 50 meV left. The size correction (after Kumagai and Oba) uses a static permittivity of 24 to 34 by axis. Of three sites it is on the one that is lowest at a charge of 0, by 0.05 and 0.09 eV in PBEsol. Its other charges were started only there, and on another site its levels may differ. Of the four sites that Se has, only three were calculated.", "An electron that might trap itself beside it wasn't sought. Only the nearest neighbours are listed, so longer bonds may be left out."], "caution": "The crystal's structure or ground state is in some doubt; see the notes after the results.", "structure": {"cell": {"a": 4.579, "b": 4.039, "c": 11.367, "beta": 90.19}, "sites": [["Sn", "1a", 0, 0, 0], ["Sn", "1a", 0.2706, 0, 0.4906], ["Sn", "1b", 0.4959, 0.5, 0.7297], ["Ge", "1b", 0.7556, 0.5, 0.2351], ["Se", "1a", 0.3972, 0, 0.2528], ["Se", "1a", 0.8991, 0, 0.7574], ["Se", "1b", 0.4025, 0.5, 0.9668], ["Se", "1b", 0.8691, 0.5, 0.4547]], "relaxed_in": "r²SCAN+rVV10", "starting_structure": "a calculated one from the Open Quantum Materials Database"}, "values": {"host_band_gap_eV": 0.95, "stable_charges": [0], "transition_levels": []}, "ground_state": {"method": "r²SCAN+rVV10", "program": "our DFT code", "energy_above_hull_meV_per_atom": 14, "magnetic_order": "none"}, "notes_on_the_results": {"notes": ["VASP then ran HSE06 on three of the defect's structures and on the perfect cell, with the atoms held. Those are the states that were stable in r²SCAN or might become so, and the hybrid hasn't tested any other charge. The valence-band top is the perfect cell's highest level, moved by r²SCAN's step from its k-point to the true top, and the gap of 0.9 eV is HSE06's by our DFT code. These values leave out spin–orbit coupling, which narrows the ground state's gap by 0.03 eV.", "The defect is neutral at every Fermi level, with no level found in the gap. No positive state was found to be stable in the gap. No negative state was found to be stable in the gap (though the crossing (0/−1) lies only 0.39 eV inside the conduction band).", "Counting from the valence-band top, the study from r²SCAN+rVV10's energies, in the same gap, has no level in the gap.", "At a charge of 0, it has 2 Ge at 1.91 to 1.94 Å and 1 Sn at 2.42 Å, where Se had 2 Ge at 2.61 Å and 1 Sn at 2.77 Å, and lies 0.6 Å off the site.", "The remaining notes are on the crystal's structure and ground state.", "At its size, the gap in r²SCAN+rVV10 is typically 20 to 40% too narrow, by our tests, and can be under half the real one."], "on_the_method": {"known_error": "This sort of defect wasn't checked systematically, but donors' levels deeper than 0.1 eV were 0.3 eV from measured ones on average, and anion vacancies' 0.5 eV."}}, "run_times": {"this_property": ["Our DFT code, r²SCAN single point, 2 runs (8 atoms): 15 s (50 k-points) and 37 s (192 k-points) on 4 vCPUs (AMD EPYC).", "Our DFT code, r²SCAN single point with band energies (8 atoms, 100 k-points, bands at 178 k-points): 15 s on 16 vCPUs (AMD EPYC).", "Our DFT code, r²SCAN single point with band energies, 2 runs (8 atoms, 100 k-points): 30 s (bands at 56 k-points) and 32 s (bands at 68 k-points) on 4 vCPUs (AMD EPYC).", "Our DFT code, HSE06 single point with band energies (8 atoms, 72 k-points, bands at 6 k-points): 3.5 min on 16 vCPUs (AMD EPYC).", "Our DFT code, r²SCAN single point with band energies (8 atoms, 96 k-points, bands at 4 k-points): 16 s on 4 vCPUs (AMD EPYC).", "Our DFT code, r²SCAN DFPT Γ-point phonons, permittivity and Born charges with their ground state (8 atoms, 100 k-points, 840-point k-mesh for the density and further k-points of its own for the field's response): 3.2 min on 16 vCPUs (AMD EPYC).", "pydefect, finite-size charge corrections, 21 runs: 2 to 4 s each on 4 vCPUs (AMD EPYC), summing to 53 s.", "Its runs, timed or not, include those on the perfect crystal, and the semilocal search for the defect's structures."]}}